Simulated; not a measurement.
{"formula": "C18H20CoN4O6", "space_group": "P-1", "property": "band gap", "method": {"name": "HSE06, without phonons or spin–orbit coupling", "program": "dft", "known_error": "In our tests on 44 magnetic insulators of 3d metals, HSE06 missed the measured gap, mostly an edge of absorption, by 0.7 eV on average, and was usually too wide."}, "notes": ["Excitations within a partly filled d shell can absorb light far below this gap.", "Coordinates of k are in the reciprocal axes of the conventional cell.", "The remaining notes are on the crystal's structure and ground state.", "r²SCAN+rVV10 can choose the wrong magnetic order, or give one to a crystal that really has none."], "caution": "The crystal's structure or ground state is in some doubt; see the notes after the results.", "structure": {"cell": {"a": 6.878, "b": 8.55, "c": 8.764, "alpha": 101.4, "beta": 113.14, "gamma": 103.94}, "sites": [["N", "2i", 0.1297, 0.9864, 0.2542], ["N", "2i", 0.2664, 0.0654, 0.5445], ["H", "2i", 0.0682, 0.6479, 0.0715], ["H", "2i", 0.1678, 0.4479, 0.2355], ["H", "2i", 0.1806, 0.2349, 0.4011], ["H", "2i", 0.2781, 0.9775, 0.9033], ["H", "2i", 0.3231, 0.5389, 0.5578], ["H", "2i", 0.3142, 0.8452, 1.0019], ["H", "2i", 0.3213, 0.1374, 0.6714], ["H", "2i", 0.3015, 0.5189, 0.8538], ["H", "2i", 0.3829, 0.8296, 0.7271], ["H", "2i", 0.4781, 0.5395, 0.1698], ["Co", "1a", 0, 0, 0], ["C", "2i", 0.1348, 0.6863, 0.2129], ["C", "2i", 0.1668, 0.8498, 0.3082], ["C", "2i", 0.1901, 0.5758, 0.3056], ["C", "2i", 0.1911, 0.1107, 0.3988], ["C", "2i", 0.2537, 0.8987, 0.4922], ["C", "2i", 0.2775, 0.6271, 0.489], ["C", "2i", 0.3116, 0.7895, 0.5857], ["C", "2i", 0.3798, 0.2798, 0.0179], ["C", "2i", 0.4802, 0.5332, 0.9222], ["O", "2i", 0.1961, 0.8776, 0.9235], ["O", "2i", 0.2492, 0.2369, 0.0818], ["O", "2i", 0.4052, 0.1758, 0.9074]], "relaxed_in": "r²SCAN+rVV10", "starting_structure": "a measured one from the Crystallography Open Database"}, "values": {"band_gap_eV": 4.21, "gap_type": "direct", "valence_top_at": "zone-boundary point k = (0.5, −0.5, 0)", "conduction_bottom_at": "zone-boundary point k = (0.5, −0.5, 0)", "least_direct_gap_eV": 4.21}, "ground_state": {"method": "r²SCAN+rVV10", "program": "dft", "energy_above_hull_meV_per_atom": 137, "band_gap_eV": 1.72, "magnetic_order": "ferromagnetic", "kind_of_order_is_decided_in_this_method": false}, "notes_on_the_results": {"notes": ["Both edges belong to the minority spin.", "The remaining notes are on the crystal's structure and ground state.", "The magnetic order is undecided, since the lowest states are too close to rank with confidence."]}, "run_times": {"this_property": ["HSE06 single point with band energies (49 atoms, 3×3×3 k-mesh, bands at 7 k-points, spin-polarised): 88 s on 32 vCPUs (AMD EPYC)."]}}